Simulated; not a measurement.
{"formula": "C32H24N2O2", "space_group": "P-1", "property": "relaxed structure and formation energy", "method": {"name": "r²SCAN+rVV10", "program": "dft", "known_error": "On molecular and organic crystals with hydrogen in our tests, none with a Hubbard U, it put 14 formation energies 0.1 eV per atom below their measured enthalpies, and made volumes 5% too small, on average. Its competing phases and elements may have used any of our builds. Put on one zero, their energies agreed within 0.13 meV per atom in nine of ten, but about one magnetic run in fifty ended in another state."}, "notes": ["The hull is built from a list of measured and predicted phases of these elements, in the same method. Most of those were relaxed by a learned potential and then loosely by DFT, which in a few left the potential's cell as it was.", "The formation energy leaves out zero-point energy, which matters with so much hydrogen.", "The cohesive energy is relative to free atoms, and not to free molecules.", "An organic compound can lie far above the hull and still keep, since its bonds change only over high barriers.", "The groups are judged by their atoms' distances, and leave out bonds to metals.", "A label such as C1 counts that element's sites, in the structure's order.", "The formation energy is relative to graphite, H₂ molecules, O₂ molecules and N₂ molecules.", "Our list of phases has no other structure of this formula, so none was compared.", "In a crystal of molecules, the gap in r²SCAN+rVV10 was typically 35 to 45% narrower than by G₀W₀ in our tests."], "values": {"formation_energy_eV_per_atom": -0.036, "energy_above_hull_meV_per_atom": 197, "cohesive_energy_eV_per_atom": 5.34, "band_gap_eV": 2.56, "gap_is_direct": false, "least_direct_gap_eV": 2.59, "density_g_per_cm3": 1.45, "volume_Å3_per_atom": 8.97, "magnetic_order": "none", "covalent_groups_of_non_metals_per_formula_unit": {"C32H24N2O2": 1}, "dimensions_of_bonding": 0, "is_polar": false, "nearest_neighbours_Å": {"C–H": 1.08, "C–N": 1.32, "C–O": 1.35, "C–C": 1.37}, "neighbours": {"C1, C3, C6, C9, C12, C13, C14 and C16": "1 H at 1.08 to 1.09 Å and 2 C at 1.37 to 1.41 Å (C–C–C 119 to 122°)", "C2": "1 O at 1.35 Å and 2 C at 1.38 and 1.43 Å", "C4": "3 H (2 at 1.09 and 1 at 1.10 Å) and 1 O at 1.42 Å", "C5": "1 N at 1.35 Å and 2 C at 1.43 Å", "C7, C8, C10 and C15": "3 C at 1.38 to 1.48 Å", "C11": "1 H at 1.09 Å, 1 N at 1.32 Å and 1 C at 1.40 Å (N–C–C 124°)", "H1, H2, H3, H4, H5, H6, H7, H8, H9, H10, H11 and H12": "1 C at 1.08 to 1.10 Å", "O": "2 C at 1.35 and 1.42 Å (118° apart)", "N": "2 C at 1.32 and 1.35 Å (118° apart)"}, "lowest_mixture_of_other_formulas": [{"formula": "C", "share_of_atoms": 0.475}, {"formula": "CH4", "space_group": "I-43m", "share_of_atoms": 0.292, "formation_energy_eV_per_atom": -0.258, "structure_is_from": "the Materials Project"}, {"formula": "NH3·H2O", "space_group": "Pbca", "share_of_atoms": 0.233, "formation_energy_eV_per_atom": -0.675}], "energy_above_that_mixture_meV_per_atom": 197}, "structure": {"cell": {"a": 8.543, "b": 8.901, "c": 8.975, "alpha": 61.38, "beta": 66.47, "gamma": 69.39}, "sites": [["C", "2i", 0.0018, 0.2244, 0.2605], ["C", "2i", 0.048, 0.3614, 0.2548], ["C", "2i", 0.084, 0.1667, 0.1213], ["C", "2i", 0.1554, 0.6521, 0.4689], ["C", "2i", 0.1773, 0.4475, 0.1039], ["C", "2i", 0.2004, 0.1662, 0.748], ["C", "2i", 0.2155, 0.2391, 0.9775], ["C", "2i", 0.2628, 0.3831, 0.9669], ["C", "2i", 0.2786, 0.1006, 0.6171], ["C", "2i", 0.2998, 0.172, 0.8362], ["C", "2i", 0.3255, 0.6719, 0.9553], ["C", "2i", 0.3867, 0.475, 0.8201], ["C", "2i", 0.4189, 0.6183, 0.8141], ["C", "2i", 0.443, 0.9584, 0.3411], ["C", "2i", 0.4586, 0.0354, 0.5695], ["C", "2i", 0.4798, 0.11, 0.7875], ["H", "2i", 0.0424, 0.0609, 0.1282], ["H", "2i", 0.1009, 0.8372, 0.6301], ["H", "2i", 0.0614, 0.2199, 0.7795], ["H", "2i", 0.1094, 0.7925, 0.4013], ["H", "2i", 0.188, 0.588, 0.3801], ["H", "2i", 0.1967, 0.103, 0.5496], ["H", "2i", 0.2685, 0.6337, 0.5089], ["H", "2i", 0.304, 0.0096, 0.3686], ["H", "2i", 0.3481, 0.7866, 0.9517], ["H", "2i", 0.4553, 0.4317, 0.7124], ["H", "2i", 0.4395, 0.8884, 0.1458], ["H", "2i", 0.5151, 0.6886, 0.7035], ["O", "2i", 0.0214, 0.5751, 0.6183], ["N", "2i", 0.2095, 0.5902, 0.0958]], "relaxed_in": "r²SCAN+rVV10", "before_relaxation": {"source": "a measured one from the Crystallography Open Database", "space_group": "P-1", "cell": {"a": 8.74, "b": 8.969, "c": 9.143, "alpha": 62.29, "beta": 65.55, "gamma": 69.37}, "sites": [["C", "2i", 0.007, 0.2232, 0.2582], ["C", "2i", 0.0511, 0.3582, 0.2527], ["C", "2i", 0.09, 0.1653, 0.1193], ["C", "2i", 0.1511, 0.6521, 0.4722], ["C", "2i", 0.1774, 0.4439, 0.1035], ["C", "2i", 0.2057, 0.1697, 0.7453], ["C", "2i", 0.2157, 0.2375, 0.9776], ["C", "2i", 0.2604, 0.3819, 0.9668], ["C", "2i", 0.2837, 0.1047, 0.6155], ["C", "2i", 0.3004, 0.1706, 0.8344], ["C", "2i", 0.3211, 0.6661, 0.9587], ["C", "2i", 0.3808, 0.4737, 0.8218], ["C", "2i", 0.412, 0.613, 0.8182], ["C", "2i", 0.4478, 0.9625, 0.3401], ["C", "2i", 0.4581, 0.0361, 0.5697], ["C", "2i", 0.4761, 0.1052, 0.7874], ["H", "2i", 0.0574, 0.0741, 0.1251], ["H", "2i", 0.0777, 0.8304, 0.6466], ["H", "2i", 0.0882, 0.2133, 0.7732], ["H", "2i", 0.1078, 0.7718, 0.4162], ["H", "2i", 0.189, 0.595, 0.393], ["H", "2i", 0.2173, 0.107, 0.5568], ["H", "2i", 0.2457, 0.6397, 0.5074], ["H", "2i", 0.3308, 0.0082, 0.3664], ["H", "2i", 0.3419, 0.7638, 0.9529], ["H", "2i", 0.4388, 0.4386, 0.7284], ["H", "2i", 0.4568, 0.8928, 0.157], ["H", "2i", 0.4929, 0.6728, 0.7236], ["O", "2i", 0.0177, 0.5767, 0.6216], ["N", "2i", 0.208, 0.5856, 0.0983]]}}, "measured": ["Measured at 298 K: a = 8.740 Å, b = 8.969 Å, c = 9.143 Å, α = 62.29°, β = 65.55° and γ = 69.37° (Journal of Organic Chemistry, 2006; COD 4021891). The relaxed volume is 4.9% smaller. In the measured cell, the relaxed fractional coordinates put every atom but H within 0.08 Å of its measured place, and every H within 0.24 Å. A measured place of H is often rough, above all where it was found with X-rays, which hardly see H and put it too near the atom that it is bonded to."], "notes_on_the_results": {"notes": ["DFT reaches this structure both by itself and after a learned potential has taken the relaxation's first steps. No distortion of lower symmetry was looked for, except any that an order of spins or orbitals brings, so the crystal may be unstable against one.", "The strongest bonds, judged by their lengths, form separate C₃₂H₂₄O₂N₂ groups, and the shortest contact between those is H–H at 2.38 Å. Between atoms other than H it is O–O at 3.18 Å.", "No moments survive from a start with parallel spins.", "The band gap is indirect, from the zone-boundary point k = (0.5, 0, 0) to Γ. The least direct gap lies at a point near k = (0.49, 0.29, −0.24). Here k is in the reciprocal axes of the conventional cell."]}, "run_times": {"relaxation_and_ground_state": ["The learned potential PET-MAD, first guess at the structure, which DFT may not use (60 atoms): 52 s on 4 vCPUs (AMD EPYC).", "r²SCAN+rVV10 single point, 2 runs (60 atoms, 3×3×3 k-mesh, spin-polarised): 13 to 23 s each on 16 vCPUs.", "r²SCAN+rVV10 relaxation, 4 runs (60 atoms): from 13 s (3×3×3 k-mesh, 2 steps) to 69 s (3×3×3 k-mesh, 13 steps) on 16 vCPUs (Intel Xeon), summing to 2.1 min.", "r²SCAN+rVV10 single point with band energies, 3 runs (60 atoms, 3×3×3 k-mesh): from 13 s (bands at 15 k-points) to 56 s (bands at 107 k-points) on 16 vCPUs (Intel Xeon), summing to 91 s.", "Together these used 72 vCPU-minutes."]}}